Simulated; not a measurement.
{"material": "amorphous Si₈₆Zr₁₄ oxynitride with 66% N", "family": "silicate glasses and oxynitrides", "design": {"base": "Si", "second": "Zr", "second_percent": 14, "third": null, "third_percent": 0, "fourth": null, "fourth_percent": 0, "nitrogen": 66}, "nominal_atomic_percent": {"N": 39.64, "O": 20.42, "Si": 34.35, "Zr": 5.59}, "method": "One cell of this glass, which learned potentials quenched from the melt and DFT then relaxed. One cell's values scatter about the glass's. Springs kept the hot anions from pairing. So fast a quench leaves more disorder than a real glass has, and the composition may really crystallise or unmix. VASP then calculated the cells in r²SCAN+rVV10 at one k-point, without spin. A cell counts as relaxed if no force is over 0.15 eV/Å. A learned potential proposes how the ions follow a strain or a field, and directions in which it slides are pinned. That can leave one cell's modulus a fifth too high. The moduli are Voigt's averages, an upper bound. Neighbours are counted within 1.32 times the cation's usual distance to its three nearest anions, and their means are over the cations. The mean bond length averages each kind of bond's median. The formation energy is from the elements' crystals and molecules, whose runs had their own cutoff and k-meshes, with no correction. The electrons' responses are plain r²SCAN's. The spectrum is of independent electrons on a finer mesh, with the empty bands raised by HSE06's shift. Tauc's line is fitted where α is 30,000 to 200,000 per cm, and no gap is given where it ends well below the cells' lowest transitions. The index is at 633 nm, from ε∞ in a finite field, with that spectrum's dispersion.", "check_against_measurements": {"summary": "Against measurements on dense films and bulk glasses of oxides and oxynitrides, this method's mean error, and its root-mean-square error in a change, were: density 1% low and 5% (45 cases); Young's modulus 18% low and 21% (29 cases); index 1% high and 3% (34 cases); dielectric constant κ 3% low and 37% (76 cases); Tauc gap 13% low and 23% (31 cases, and 1 with no value). Over amorphous materials of all sorts, they were 1% high and 2% for 50 bond lengths, and 1% high and 13% for 53 coordination numbers. No formation energy or thermal conductivity was compared.", "properties": {"density": {"bar": "met", "least_change_taken_as_resolved": "12%"}, "Young's modulus": {"bar": "missed, with an error in a change of 21% (23% among films), against a bar of 11% and 64% for predicting no change", "least_change_taken_as_resolved": "26%"}, "refractive index": {"bar": "missed, with an error in a change of 4.1% among films, against a bar of 3.5% and 19% for predicting no change", "least_change_taken_as_resolved": "7%"}, "dielectric constant κ": {"bar": "missed, with an error in a change of 37% (45% among films), against a bar of 15% and 90% for predicting no change", "least_change_taken_as_resolved": "57%"}, "Tauc gap": {"bar": "missed, with an error in a change of 23%, against a bar of 9% and 39% for predicting no change", "least_change_taken_as_resolved": "26%"}, "mean bond length": {"bar": "missed, with an error in a change of 2.7% among films, against a bar of 2% and 22% for predicting no change", "least_change_taken_as_resolved": "4%"}, "mean coordination number": {"bar": "missed, with an error in a change of 13% (15% among films), against a bar of 10% and 69% for predicting no change", "least_change_taken_as_resolved": "17%"}}}, "atoms_in_the_cell": {"N": 40, "O": 20, "Si": 34, "Zr": 6}, "density_g_per_cm3": 3.35, "youngs_modulus_gpa": 181.391, "mean_coordination": 4.25, "mean_bond_length_angstrom": 1.801, "formation_energy_ev_per_atom": -1.711, "static_dielectric_constant": 9.073, "refractive_index": 2.011, "tauc_gap_ev": 3.508, "bulk_modulus_gpa": 129.365, "shear_modulus_gpa": 71.622, "electronic_dielectric_constant": 3.904, "hse06_gap_between_levels_at_gamma_ev": 3.398, "failures": [], "structure_from_the_learned_potential": {"cubic_cell_side_angstrom": 10.595, "positions_angstrom": {"N": [[8.301, 0.898, 0.39], [8.333, 8.903, 5.541], [2.942, 7.531, 10.064], [6.483, 6.74, 5.674], [10.154, 7.576, 3.744], [8.868, 0.993, 6.494], [5.608, 7.624, 0.089], [3.745, 8.818, 1.883], [7.642, 3.257, 9.277], [1.344, 5.076, 5.475], [10.178, 10.449, 3.953], [8.413, 5.157, 2.923], [9.85, 2.018, 8.954], [4.404, 10.126, 10.51], [9.868, 7.113, 9.34], [2.812, 2.944, 6.472], [0.515, 2.497, 4.633], [7.27, 0.204, 4.378], [7.127, 7.637, 2.612], [2.746, 3.905, 3.799], [6.935, 2.965, 1.929], [4.963, 1.258, 2.539], [0.801, 9.187, 1.573], [0.947, 5.345, 10.571], [9.534, 3.455, 0.831], [6.867, 6.779, 8.164], [7.576, 6.071, 0.447], [2.647, 0.83, 4.663], [5.151, 1.434, 5.767], [1.068, 0.826, 7.234], [8.101, 8.756, 0.089], [9.401, 6.439, 6.283], [4.508, 7.458, 4.281], [1.37, 6.565, 7.898], [3.811, 0.92, 8.262], [5.29, 2.167, 10.386], [6.655, 0.125, 8.818], [10.329, 4.615, 7.949], [2.139, 9.111, 8.127], [0.323, 4.867, 2.746]], "O": [[7.574, 4.466, 6.608], [1.976, 8.683, 3.918], [9.001, 2.238, 3.154], [4.587, 9.858, 4.094], [2.696, 0.676, 1.596], [1.913, 3.416, 1.361], [6.279, 9.842, 1.763], [9.393, 10.041, 8.672], [4.428, 3.946, 1.591], [4.185, 7.21, 7.611], [2.833, 5.958, 2.016], [5.749, 9.074, 6.567], [5.846, 5.375, 3.222], [1.432, 0.298, 9.958], [5.318, 3.052, 7.851], [5.497, 4.928, 9.703], [9.917, 6.897, 1.351], [0.274, 8.615, 6.05], [4.415, 5.025, 5.585], [0.36, 1.249, 1.84]], "Si": [[5.254, 6.034, 4.607], [10.484, 1.457, 3.378], [5.329, 2.645, 1.469], [3.006, 4.344, 2.189], [0.356, 5.624, 6.721], [8.809, 2.369, 10.244], [4.151, 8.44, 0.24], [5.948, 3.396, 9.327], [2.772, 7.562, 8.356], [8.061, 10.271, 9.829], [7.714, 6.048, 6.732], [4.212, 2.137, 7.062], [0.492, 4.16, 1.084], [4.253, 0.89, 4.352], [6.775, 8.426, 1.132], [0.493, 9.037, 3.254], [2.226, 0.19, 8.464], [1.739, 1.682, 5.73], [7.066, 5.986, 2.278], [9.624, 7.845, 5.348], [1.284, 0.148, 1.018], [8.825, 10.475, 5.055], [3.554, 8.587, 3.57], [0.29, 5.748, 9.115], [5.094, 0.668, 9.486], [6.358, 6.309, 9.82], [1.04, 4.076, 4.084], [9.797, 6.169, 2.829], [2.978, 4.31, 5.442], [5.699, 7.521, 7.096], [8.486, 3.562, 2.214], [4.134, 10.547, 1.576], [8.88, 7.219, 0.091], [10.032, 0.831, 7.823]], "Zr": [[6.457, 8.691, 4.336], [8.81, 3.234, 7.564], [6.641, 0.295, 6.674], [0.165, 8.52, 7.988], [7.294, 0.918, 2.398], [1.638, 7.131, 0.989]]}}, "structure_relaxed_by_dft": {"cubic_cell_side_angstrom": 10.57, "positions_angstrom": {"N": [[8.263, 0.9, 0.394], [8.269, 8.882, 5.504], [2.92, 7.529, 10.031], [6.478, 6.72, 5.651], [10.119, 7.565, 3.763], [8.857, 0.996, 6.493], [5.599, 7.597, 0.1], [3.717, 8.814, 1.874], [7.636, 3.266, 9.259], [1.352, 5.067, 5.465], [10.144, 10.426, 3.956], [8.399, 5.127, 2.943], [9.839, 2.024, 8.938], [4.444, 10.103, 10.495], [9.911, 7.122, 9.35], [2.797, 2.927, 6.451], [0.499, 2.5, 4.621], [7.244, 0.245, 4.391], [7.141, 7.575, 2.616], [2.754, 3.909, 3.79], [6.907, 2.974, 1.931], [4.931, 1.259, 2.507], [0.768, 9.167, 1.577], [0.977, 5.314, 10.545], [9.512, 3.45, 0.843], [6.88, 6.772, 8.144], [7.567, 6.044, 0.443], [2.597, 0.829, 4.609], [5.106, 1.432, 5.722], [1.074, 0.811, 7.212], [8.083, 8.731, 0.09], [9.367, 6.383, 6.221], [4.507, 7.449, 4.273], [1.385, 6.552, 7.871], [3.819, 0.928, 8.241], [5.286, 2.177, 10.342], [6.652, 0.128, 8.781], [10.299, 4.619, 7.931], [2.235, 9.086, 8.027], [0.333, 4.864, 2.744]], "O": [[7.527, 4.435, 6.6], [1.954, 8.643, 3.92], [8.965, 2.226, 3.156], [4.547, 9.843, 4.08], [2.663, 0.696, 1.533], [1.905, 3.393, 1.383], [6.303, 9.773, 1.873], [9.378, 10.021, 8.667], [4.417, 3.956, 1.556], [4.214, 7.147, 7.602], [2.821, 5.965, 2.013], [5.708, 9.05, 6.541], [5.823, 5.337, 3.223], [1.412, 0.207, 9.894], [5.339, 3.02, 7.807], [5.47, 4.928, 9.637], [9.892, 6.873, 1.367], [0.191, 8.637, 6.112], [4.41, 5.016, 5.591], [0.327, 1.239, 1.819]], "Si": [[5.246, 6.018, 4.6], [10.454, 1.448, 3.368], [5.314, 2.648, 1.444], [3.004, 4.342, 2.181], [0.352, 5.622, 6.698], [8.794, 2.369, 10.227], [4.146, 8.418, 0.235], [5.949, 3.4, 9.285], [2.8, 7.531, 8.319], [8.034, 10.246, 9.807], [7.7, 6.02, 6.71], [4.201, 2.136, 7.03], [0.492, 4.149, 1.087], [4.208, 0.896, 4.327], [6.775, 8.383, 1.155], [0.47, 9.019, 3.262], [2.258, 0.17, 8.411], [1.717, 1.674, 5.707], [7.053, 5.934, 2.277], [9.565, 7.831, 5.36], [1.246, 0.137, 0.995], [8.797, 10.465, 5.073], [3.531, 8.56, 3.564], [0.321, 5.725, 9.093], [5.102, 0.674, 9.456], [6.349, 6.295, 9.793], [1.042, 4.07, 4.073], [9.772, 6.156, 2.853], [2.974, 4.305, 5.434], [5.708, 7.5, 7.067], [8.463, 3.552, 2.22], [4.087, 10.534, 1.558], [8.872, 7.196, 0.095], [10.012, 0.835, 7.812]], "Zr": [[6.422, 8.692, 4.28], [8.792, 3.234, 7.543], [6.585, 0.302, 6.651], [0.231, 8.564, 8.041], [7.264, 0.928, 2.407], [1.619, 7.122, 0.979]]}}, "run_times": ["melt and quench on the learned potential PET-MAD-S 1.6 (with VASP's single points, to correct its pressure), 6 runs (98 to 100 atoms): 4,795 to 6,872 s each on 4 vCPUs (AMD EPYC).", "r²SCAN+rVV10 relaxation in VASP, 6 runs (98 to 100 atoms): 210 to 753 s each on 16 vCPUs (AMD EPYC, Intel Xeon).", "r²SCAN response to a field in VASP, 4 runs (98 to 100 atoms): 608 to 1,506 s each on 16 vCPUs (AMD EPYC, Intel Xeon).", "r²SCAN+rVV10 force constants in VASP, 4 runs (98 to 100 atoms): 392 to 636 s each on 16 vCPUs (AMD EPYC, Intel Xeon).", "r²SCAN+rVV10 elastic constants in VASP, 6 runs (98 to 100 atoms): 436 to 1,231 s each on 16 vCPUs (AMD EPYC, Intel Xeon).", "HSE06 levels in VASP, 4 runs (98 to 100 atoms): 84 to 154 s each on 16 vCPUs (AMD EPYC, Intel Xeon).", "r²SCAN optical spectrum in VASP, 4 runs (98 to 100 atoms): 380 to 672 s each on 16 vCPUs (AMD EPYC, Intel Xeon)."]}